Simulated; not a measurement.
{"formula": "Ca3Ge2As4", "space_group": "P2_1/c", "property": "Seebeck coefficient against doping and temperature", "of": {"carriers": "holes"}, "method": {"name": "Boltzmann equation at a constant relaxation time, on HSE06's bands without spin–orbit coupling, as our own script fitted them to its levels and r²SCAN's", "program": "The DFT code and BoltzTraP2 26.3.1", "known_error": "In our tests on 16 doped crystals with gaps under 1 eV in r²SCAN, it missed 66 measured coefficients by 20 μV/K in the median, and nine in ten by under 70. Those tests were with spin–orbit coupling. Our checks add no k-points between the lines that a note describes, so a value can occasionally be off by several times what they show, above all where many bands cross near an edge, as in a supercell."}, "notes": ["Each mass is that of one parabolic band with as many holes and the same conductivity or Seebeck coefficient.", "The values without an axis are for grains of all orientations side by side. In so low a symmetry the axes are the conductivity's principal ones, which are found anew at each doping and temperature.", "While one sign of carrier conducts, the coefficient depends on how the relaxation time changes with energy, and not on its length. The second set of values has scattering in proportion to the density of states, which in doped crystals missed measurements by more, nearly always falling short, and sometimes had the wrong sign.", "Doping only moves the Fermi level in the static crystal's bands, which is crude at 10²¹ per cm³. Phonon drag and polarons are left out, and whether the crystal can be so doped or so heated isn't calculated."], "caution": "Some of these results are doubtful; see the notes after them.", "structure": {"cell": {"a": 7.311, "b": 17.932, "c": 7.271, "beta": 111.66}, "sites": [["Ca", "4e", 0.2176, 0.1833, 0.0127], ["Ca", "4e", 0.2556, 0.0583, 0.5115], ["Ca", "4e", 0.2627, 0.5616, 0.5022], ["Ge", "4e", 0.2096, 0.6271, 0.0311], ["Ge", "4e", 0.3185, 0.7409, 0.9205], ["As", "4e", 0.0027, 0.5595, 0.7453], ["As", "4e", 0.03, 0.6862, 0.2238], ["As", "4e", 0.4857, 0.1954, 0.7684], ["As", "4e", 0.4946, 0.0659, 0.2526]], "relaxed_in": "r²SCAN", "starting_structure": "a measured one from the Crystallography Open Database"}, "values": {"net_doping_per_cm3": [1e+18, 1e+19, 1e+20, 1e+21], "seebeck_coefficient_microvolt_per_K": {"300 K": [417, 225, 74, 44], "600 K": [512, 316, 143, 71], "900 K": [578, 386, 206, 93]}, "seebeck_coefficient_with_scattering_by_density_of_states_microvolt_per_K": {"300 K": [370, 180, 34, 2], "600 K": [451, 255, 75, -11], "900 K": [502, 306, 118, -7]}, "seebeck_coefficient_by_axis_microvolt_per_K": {"best conducting": {"300 K": [408, 216, 64, 50], "600 K": [499, 303, 133, 83], "900 K": [564, 376, 200, 106]}, "second": {"300 K": [416, 224, 73, 45], "600 K": [503, 307, 127, 74], "900 K": [557, 362, null, 97]}, "third": {"300 K": [438, 245, 91, null], "600 K": [545, 350, 177, null], "900 K": [619, 427, null, null]}}, "conductivity_over_relaxation_time_1e18_per_ohm_m_s": {"300 K": [0.051, 0.5, 4.3, 21], "600 K": [0.044, 0.43, 3.8, 21], "900 K": [0.036, 0.35, 3.1, 19]}, "conductivity_over_relaxation_time_by_axis_1e18_per_ohm_m_s": {"best conducting": {"300 K": [0.067, 0.65, 4.9, 30], "600 K": [0.053, 0.51, 4.2, 28], "900 K": [0.04, 0.39, 3.4, 25]}, "second": {"300 K": [0.056, 0.55, 4.7, 23], "600 K": [0.047, 0.46, 3.9, 21], "900 K": [0.035, 0.35, 3.0, 20]}, "third": {"300 K": [0.03, 0.31, 3.4, null], "600 K": [0.032, 0.32, 3.3, null], "900 K": [0.031, 0.31, 3.0, null]}}, "undoped_seebeck_coefficient_microvolt_per_K": {"600 K": -106, "900 K": -152}, "undoped_seebeck_coefficient_with_scattering_by_density_of_states_microvolt_per_K": {"600 K": 547, "900 K": 271}, "undoped_seebeck_coefficient_by_axis_microvolt_per_K": {"best conducting": {"600 K": -376, "900 K": -373}, "second": {"600 K": -123, "900 K": -36}, "third": {"600 K": 507, "900 K": null}}, "undoped_conductivity_over_relaxation_time_1e18_per_ohm_m_s": {"600 K": 4.2e-05, "900 K": 0.0039}, "undoped_conductivity_over_relaxation_time_by_axis_1e18_per_ohm_m_s": {"best conducting": {"600 K": 6.4e-05, "900 K": 0.006}, "second": {"600 K": 3.2e-05, "900 K": 0.003}, "third": {"600 K": 2.9e-05, "900 K": 0.0025}}, "undoped_carriers_of_each_sign_per_cm3": {"600 K": 450000000000000.0, "900 K": 4.8e+16}, "fermi_level_below_the_valence_band_top_eV": {"300 K": [-0.06, 0.01, 0.13, 0.37], "600 K": [-0.18, -0.06, 0.1, 0.36], "900 K": [-0.33, -0.15, 0.05, 0.33]}, "conductivity_mass_in_electron_masses": {"300 K": [0.55, 0.56, 0.65, 1.3], "600 K": [0.64, 0.65, 0.74, 1.4], "900 K": [0.8, 0.81, 0.9, 1.5]}, "seebeck_mass_in_electron_masses": {"300 K": [0.55, 0.55, 0.55, 1.5], "600 K": [0.58, 0.58, 0.62, 1.2], "900 K": [0.67, 0.67, 0.72, 1.1]}, "highest_power_factor_over_relaxation_time_1e10_W_per_m_K2_s": {"300 K": 4.0, "600 K": 10, "900 K": 17}, "doping_at_that_power_factor_per_cm3": {"300 K": 1e+21, "600 K": 1e+21, "900 K": 7e+20}, "seebeck_coefficient_at_that_power_factor_microvolt_per_K": {"300 K": 44, "600 K": 72, "900 K": 108}, "with_a_coefficient_of_at_least_100_microvolt_per_K": {"highest_power_factor_over_relaxation_time_1e10_W_per_m_K2_s": {"300 K": 3.0, "600 K": 7.9}, "doping_at_that_power_factor_per_cm3": {"300 K": 3e+19, "600 K": 3e+20}, "seebeck_coefficient_at_that_power_factor_microvolt_per_K": {"300 K": 140, "600 K": 100}}, "gap_of_these_bands_eV": 1.22}, "ground_state": {"method": "r²SCAN", "program": "dft", "energy_above_hull_meV_per_atom": 0, "magnetic_order": "none"}, "notes_on_the_results": {"notes": ["The bands are r²SCAN's, corrected by a fit to HSE06's own levels at 34 k-points. Near the edges the fit misses a point that is left out of it by about 3 meV, on average.", "The bands have a gap of 1.22 eV, against a gap of 0.92 eV in r²SCAN.", "These bands leave out spin–orbit coupling, which in so large a cell could need more than the 108 GiB of memory that we gave a run. It would change the coefficient wherever it splits or moves a band's edge. In the DFT code's r²SCAN, the bands have a gap of 0.90 eV with it, and a gap of 0.92 eV without.", "The sums count the calculated bands' states within 1.2 eV of the band edges, with BoltzTraP2's limit on the Fermi function's argument (fd._FD_XMAX) set to 60. For the second set, our script finds the mean squared velocity at each energy in bins of 0.005 meV, on up to eight randomly shifted k-meshes.", "BoltzTraP2 interpolated the bands from 873 k-points that symmetry leaves distinct, and misses further points near the edges by about 1 meV. The crystal's lattice planes lie up to 17.9 Å apart, so each k-point near a band edge was put on a line of 16 across the zone, at right angles to those planes. As a check, the sums were repeated with lines of half as many, and with a Fourier series that is smoother from one line to the next, each time with other random shifts. That changes the given tables of Seebeck coefficients and conductivities by 5% or less, with a coefficient's size taken as at least 86 μV/K and at most 500. Any that it changes by over 5%, or doesn't give, is null, as is an axis's coefficient wherever its conductivity is. So is any mass or power factor that rests on one, or itself changes by over 10%, or whose best doping isn't settled.", "The undoped values hang on the gap, and the coefficient above all on the assumption that electrons and holes have the same relaxation time. At 600 and 900 K the two sets disagree even in its sign, so the bands alone don't settle it. At 600 and 900 K they hold only for a perfect crystal, since a real one's defects can outnumber so few carriers. At 300 K so few carriers cross the gap that they aren't given.", "The highest power factor is sought among the dopings of 10¹⁷ to 10²¹ per cm³ that give the coefficient the carriers' own sign, and leave the Fermi level within 0.5 eV of the gap. At 300 K it is still rising at one of those limits. At 300 and 600 K its coefficient is under 100 μV/K in size, so the carriers' own conduction of heat would leave a poor thermoelectric.", "The remaining notes are on the crystal's structure and ground state.", "At its size, the gap in r²SCAN is typically 20 to 40% too narrow, by our tests, and can be under half the real one."]}, "run_times": {"this_property": ["r²SCAN single point with band energies, 9 runs (36 atoms, 24 k-points): from 17 s (bands at 10 k-points) to 1.9 min (bands at 46 k-points) on 16 vCPUs, summing to 9.8 min.", "Gaussian-process model of a hybrid's correction to the bands, 3 runs: 2 to 3 s each on 4 vCPUs (AMD EPYC), summing to 7 s.", "HSE06 single point with band energies, 5 runs (36 atoms, 6 k-points, bands at 6 k-points, light settings): 49 to 77 s each on 32 vCPUs (Intel Xeon), summing to 5.3 min.", "r²SCAN single point with band energies, 9 runs (36 atoms, 24 k-points): from 82 s to 4.1 min (both of those: bands at 63 k-points) on 16 vCPUs (Intel Xeon), summing to 18 min.", "BoltzTraP2, band interpolation and Boltzmann transport, 3 runs (36 atoms, 24 bands): from 13 s (451 irreducible k-points) to 45 s (873 irreducible k-points) on 4 vCPUs (AMD EPYC), summing to 87 s.", "Together these used 10 vCPU-hours."]}}